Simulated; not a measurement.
{"formula": "ScIrSn2", "space_group": "Cmcm", "property": "Mössbauer parameters", "of": {"nucleus": "193Ir"}, "method": {"name": "r²SCAN", "program": "dft", "known_error": "These runs use's own PAW data, which differ from the ground state's."}, "notes": ["Spin–orbit coupling is left out, which can move the gradients at and beside Ir and Sn. In our tests it moved some heavy elements' by next to nothing, and Bi's in Bi₂Se₃ by over half.", "The remaining notes are on the crystal's structure and ground state.", "r²SCAN puts grey tin, the reference for Sn, about 0.1 eV per atom too far below white tin, the metal (against the real difference in Mehl et al., arXiv:2010.07168). So a metal's formation energy can be about 0.1 eV too high for each Sn atom, as our fit to measured intermetallics also finds, with a wide scatter. That changes its energy above the hull only where elemental Sn is a competing phase."], "values": {"sites": {"Ir": {"isomer_shift_mm_per_s": -0.12, "quadrupole_splitting_mm_per_s": 1.98, "Vzz_1e21_V_per_m2": 12.6, "asymmetry": 0.35, "Vzz_axis": "along c"}}}, "structure": {"cell": {"a": 4.183, "b": 10.216, "c": 7.643}, "sites": [["Sc", "4c", 0, 0.0712, 0.25], ["Ir", "4c", 0, 0.785, 0.25], ["Sn", "8f", 0, 0.3632, 0.0445]], "relaxed_in": "r²SCAN", "starting_structure": "a guess, made by putting other elements into a known structure and scaling its cell"}, "ground_state": {"method": "r²SCAN", "program": "dft", "energy_above_hull_meV_per_atom": 84, "magnetic_order": "none"}, "notes_on_the_results": {"notes": ["The parameters are for atoms at rest. Velocities are for the γ ray of 73 keV. The splitting has the sign of eQVzz, for the ground level's tabulated quadrupole moment Q of +751 mb (Stone, IAEA, INDC(NDS)-0833, 2021).", "By Löwdin's projections in the DFT code, Ir's d orbitals hold 8.22 electrons, and dxy + dx²−y² − (dxz + dyz)/2 − dz² is +0.13, with z along the axis of Vzz. These counts move charge from anions to cations, so they compare only between sites with like neighbours, and to about 0.03 electron. A positive imbalance makes Vzz more positive, but uneven p orbitals, which aren't counted, often outweigh it.", "The isomer shift is against Ir metal, from the density at the nucleus by a straight line that is fitted to the measured shifts of 7 sites. So few sites make the known error itself unsure, and five of them are complex ions, which we calculated in salts of our own choice."]}, "run_times": {"this_property": ["r²SCAN single point with electric field gradients (8 atoms, 2,520 k-points): 3.4 min on 4 vCPUs (Intel Xeon).", "r²SCAN single point with electric field gradients on a coarser k-mesh as a check (8 atoms, 1,344 k-points): 2.0 min on 4 vCPUs (Intel Xeon).", "r²SCAN single point (8 atoms, 540 k-points): 30 s on 4 vCPUs (AMD EPYC).", "Together these used 24 vCPU-minutes."]}}